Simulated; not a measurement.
{"material": "Cmcm YGe₃(010) on Cmcm Hf₃AlN(001)", "family": "joints between two conductors", "design": {"substrate": "Hf3AlN", "film": "YGe3", "fit": 1}, "method": "One abrupt interface between two stoichiometric slabs in vacuum, at 0 K, with the film strained to the substrate. Indices are on the axes of each space group's standard setting. Each crystal was relaxed beforehand in r²SCAN+rVV10 in VASP. The learned potential PET-MAD ranked its faces and endings, and with D3 chose the arrangement, and but for magnetic metals and some other magnets set the film's thinning and inner displacements and each slab's far face, which DFT holds as they are. r²SCAN+rVV10 in our DFT code (PAW, 480 eV, dipole correction) relaxed up to 6 Å on each side of the interface, and the same atoms of each slab alone, for up to three pairs of endings. The values are those of the pair with the highest work of separation less the cost of its two cuts, which is the potential's less what the bare slabs gain in DFT.", "check_against_measurements": {"summary": "The works were compared with published values for 30 pairs. The 6 pairs of solid elements, whose values rest on estimated surface energies, were 0.27 J/m² off (root mean square), but the 24 of a metal on a carbide, nitride or boride, mostly measured as liquid drops and then raised by 28% (the median by which the solid metals' calculated surface energies exceed their liquids' measured surface tensions), were 1.3 J/m² too high on average, and their differences hardly beat predicting none (1.15 against 1.26 J/m²). The work functions of 41 faces, nearly all of elements, were 0.31 eV off, and 0.11 eV too low on average. Works between other compounds, and the distance, are unchecked. About a fifth of the library was added after this comparison: most of its magnets, ordered alloys and semimetals, every crystal of over 24 atoms, and those with Pr, Nd or a noble gas.", "properties": {"work of separation": {"bar": "missed, with an error in a change of 1.18 J/m², against a bar of 0.45 and 1.44 for predicting no change", "least_change_taken_as_resolved": "1.45 J/m²"}, "contact potential": {"bar": "missed, with an error in a change of 0.41 eV, against a bar of 0.30 and 0.82 for predicting no change", "least_change_taken_as_resolved": "0.45 eV"}}}, "warnings": ["Nothing tests how far the two crystals would react in time, or whether this interface could be grown. Other faces, endings or oxygen contents can give very different values."], "caution": "Some of these results are doubtful; see the notes after them.", "substrate": {"formula": "Hf3AlN", "space_group": "Cmcm", "lattice_lengths_A": [3.295, 11.325, 8.834], "face": "(001)", "cells_in_the_ending": 1, "outer_planes_before_relaxing": "HfAl, Hf at 1.8 Å, N at 2.2 Å, Hf at 2.6 Å", "on_the_relaxed_bare_face": "each element's outermost atom lies at a depth of 0.0 Å for Al, 0.3 Å for Hf and 2.4 Å for N", "bare_work_function_eV": 4.0}, "film": {"formula": "YGe3", "space_group": "Cmcm", "lattice_lengths_A": [3.998, 21.045, 3.886], "face": "(010)", "cells_in_the_ending": 1, "outer_planes_before_relaxing": "Ge₂, Y at 2.3 Å", "on_the_relaxed_bare_face": "each element's outermost atom lies at a depth of 0.0 Å for Ge and 3.3 Å for Y", "note": "The lattice lengths are the unstrained crystal's, and the bare levels the strained film's.", "bare_work_function_eV": 4.9}, "fit": "6 cells of YGe₃(010) on 5 of Hf₃AlN(001), with [001] along [310], in 93.3 Å² and 171 atoms; the film is strained by +4.0% and −3.8% in the plane and +0.1% along its normal", "values": {"work_of_separation_J_per_m2": 3.19, "shortest_distance_across_A": 2.5, "contact_potential_eV": 0.9}, "standard_errors": {"work_of_separation_J_per_m2": 0.02, "contact_potential_eV": 0.16, "shortest_distance_across_A": 0.09}, "definitions": {"work_of_separation_J_per_m2": "The energy to part the interface into two relaxed slabs, with the film still strained.", "shortest_distance_across_A": "The shortest distance between an atom of the substrate and one of the film.", "contact_potential_eV": "The film's work function less the substrate's, on the bare faces that join.", "standard_errors": "Rough allowances for tied endings, a field in a slab, charge in r²SCAN's bands or a semimetal's gap on the k-mesh. They aren't statistical, and leave out the method's own error."}, "search": ["the learned potential PET-MAD, with D3's dispersion, relaxed 48 placings of 6 pairs of endings, and has a work of separation of 3.17 J/m² for this one", "Hf₃AlN ends, before relaxing and in one cell of its face, in HfAl, Hf at 1.8 Å, N at 2.2 Å, Hf at 2.6 Å", "YGe₃ ends, before relaxing and in one cell of its face, in Ge₂, Y at 2.3 Å"], "other_endings": ["in the same DFT with Hf₃AlN ending in Hf, N at 0.4 Å, Hf at 0.7 Å, HfAl at 2.6 Å, which ranks 0.02 J/m² behind: contact potential +1.21 eV and work of separation 3.16 J/m², with a bare work function of 3.68 eV for Hf₃AlN and Ge–Hf nearest across (its joined cell's furthest atom, of Ge, moved 0.60 Å; less sure, for a rearranged bare slab)", "in the same DFT with Hf₃AlN ending in Hf, N at 0.4 Å, Hf at 0.7 Å, HfAl at 2.6 Å and YGe₃ ending in Ge₂, Ge₂ at 2.5 Å, which ranks 0.30 J/m² behind: contact potential +0.96 eV and work of separation 2.83 J/m², with a bare work function of 3.68 eV for Hf₃AlN, a bare work function of 4.64 eV for YGe₃ and Ge–Hf nearest across (its joined cell's furthest atom, of Hf, moved 0.37 Å)", "another pair of endings ties with the first, in this ranking or in the potential's alone, so its values could have come first"], "bonding": "shortest distance across 2.50 Å (Ge–Al, the film's atom first); contacts within 1.17 times their covalent radii and 0.7 Å of both atoms' shortest: Ge–Al 12.9 per nm² at 2.50–2.81 Å, Ge–Hf 19.3 per nm² at 2.71–3.42 Å", "structure": {"cell_A": [[4.942, 5.663, 0.0], [-11.532, 5.663, 0.0], [0.0, 0.0, 46.08]], "symbols": "Hf N Hf Hf Al Hf N Hf Hf Al Hf N Hf Hf Al Hf N Hf Hf Al Hf N Hf Hf Al Hf N Hf Hf Al Hf N Hf Hf Al Hf N Hf Hf Al Hf N Hf Hf Al Hf N Hf Hf Al Hf N Hf Hf Al Hf N Hf Hf Al Hf N Hf Hf Al Hf N Hf Hf Al Hf N Hf Hf Al Ge Ge Y Ge Ge Y Ge Ge Ge Ge Y Ge Ge Y Ge Ge Ge Ge Y Ge Ge Y Ge Ge Ge Ge Y Ge Ge Y Ge Ge Ge Ge Y Ge Ge Y Ge Ge Ge Ge Y Ge Ge Y Ge Ge Ge Ge Y Ge Ge Y Ge Ge Ge Ge Y Ge Ge Y Ge Ge Ge Ge Y Ge Ge Y Ge Ge Ge Ge Y Ge Ge Y Ge Ge Ge Ge Y Ge Ge Y Ge Ge Ge Ge Y Ge Ge Y Ge Ge", "substrate_atoms": 75, "positions_from_the_learned_potential_A": [[-4.94, 9.85, 6.94], [-8.24, 5.6, 7.1], [-6.59, 7.09, 7.54], [-6.59, 10.86, 9.43], [-4.94, 8.51, 9.41], [-6.59, 7.13, 11.28], [-8.24, 5.66, 11.63], [-4.94, 9.87, 12.0], [-4.96, 6.11, 13.83], [-6.6, 8.47, 13.86], [-4.93, 9.87, 15.72], [-8.23, 5.67, 16.07], [-6.6, 7.14, 16.38], [-6.49, 10.87, 18.23], [-4.79, 8.38, 18.24], [-6.59, 4.18, 6.94], [-4.94, 5.6, 7.1], [-3.3, 7.09, 7.54], [-8.23, 5.2, 9.43], [-1.64, 8.51, 9.41], [-3.3, 7.13, 11.28], [-4.94, 5.66, 11.63], [-6.59, 4.21, 12.0], [-1.64, 6.1, 13.84], [-3.29, 8.46, 13.82], [-6.6, 4.2, 15.71], [-4.96, 5.64, 16.02], [-3.31, 7.1, 16.27], [-8.21, 5.25, 18.31], [-1.73, 8.39, 18.25], [-3.29, 4.18, 6.94], [-1.65, 5.6, 7.1], [-0.0, 7.09, 7.54], [-4.94, 5.2, 9.43], [-3.29, 2.84, 9.41], [-0.0, 7.13, 11.28], [-1.65, 5.66, 11.63], [-3.29, 4.21, 12.0], [1.65, 6.11, 13.85], [-4.94, 2.8, 13.84], [-3.29, 4.18, 15.75], [-1.65, 5.65, 16.07], [-0.01, 7.13, 16.34], [-5.02, 5.23, 18.23], [-3.33, 2.77, 18.33], [3.3, 4.18, 6.94], [-6.59, 11.26, 7.1], [-9.89, 7.09, 7.54], [1.65, 5.2, 9.43], [-8.23, 8.51, 9.41], [-9.88, 7.13, 11.28], [0.0, 0.0, 11.63], [3.29, 4.21, 12.0], [-8.24, 6.13, 13.85], [1.64, 2.81, 13.88], [3.29, 4.2, 15.79], [-11.52, 5.67, 16.05], [-9.87, 7.14, 16.4], [1.75, 5.38, 18.31], [-8.23, 8.51, 18.38], [0.0, 4.18, 6.94], [1.65, 5.6, 7.1], [-1.65, 1.43, 7.54], [-1.65, 5.2, 9.43], [0.01, 2.84, 9.41], [-1.65, 1.46, 11.28], [1.65, 5.66, 11.63], [0.0, 4.21, 12.0], [0.01, 0.45, 13.85], [-1.63, 2.81, 13.86], [0.0, 4.21, 15.8], [1.65, 5.68, 16.07], [-1.62, 1.47, 16.35], [-1.83, 5.36, 18.33], [-0.03, 2.95, 18.33], [-1.19, 3.88, 39.14], [-3.93, 3.89, 39.1], [-2.43, 2.47, 36.64], [-2.7, 5.3, 35.8], [-3.94, 3.89, 34.17], [-1.19, 3.89, 33.22], [-2.7, 5.3, 30.99], [-2.43, 2.47, 30.91], [-2.71, 5.31, 28.52], [-2.43, 2.47, 28.44], [-3.94, 3.89, 26.2], [-1.19, 3.89, 25.26], [-2.42, 2.46, 23.65], [0.3, 2.42, 22.72], [-1.16, 3.76, 20.53], [-3.93, 4.0, 20.5], [-9.7, 6.71, 39.14], [-0.91, 1.06, 39.1], [-6.0, 10.96, 36.64], [0.32, 2.47, 35.8], [-0.92, 1.06, 34.17], [-9.71, 6.72, 33.22], [0.32, 2.47, 30.99], [-6.0, 10.96, 30.91], [0.31, 2.48, 28.52], [-6.0, 10.97, 28.44], [-0.92, 1.06, 26.2], [-9.71, 6.72, 25.26], [-5.99, 10.96, 23.62], [-8.19, 5.31, 22.66], [-9.87, 6.76, 20.04], [-1.11, 1.05, 20.19], [-6.68, 3.88, 39.14], [-4.48, 9.55, 39.1], [-2.98, 8.13, 36.64], [-8.19, 5.3, 35.8], [-4.49, 9.55, 34.17], [-6.69, 3.89, 33.22], [-8.19, 5.3, 30.99], [-2.98, 8.13, 30.91], [-8.2, 5.31, 28.52], [-2.98, 8.14, 28.44], [-4.49, 9.55, 26.2], [-6.69, 3.89, 25.26], [-2.99, 8.16, 23.66], [-0.22, 8.16, 22.81], [-6.57, 3.98, 20.49], [-4.6, 9.59, 20.44], [1.28, 6.71, 39.14], [-1.46, 6.72, 39.1], [0.04, 5.3, 36.64], [-0.23, 8.13, 35.8], [-1.47, 6.72, 34.17], [1.28, 6.72, 33.22], [-0.23, 8.13, 30.99], [0.04, 5.3, 30.91], [-0.24, 8.14, 28.52], [0.04, 5.3, 28.44], [-1.47, 6.72, 26.2], [1.28, 6.72, 25.26], [0.06, 5.29, 23.64], [2.77, 5.28, 22.73], [1.14, 6.88, 20.52], [-1.47, 6.96, 20.5], [-7.23, 9.55, 39.14], [1.56, 3.89, 39.1], [-8.47, 8.13, 36.64], [2.79, 5.3, 35.8], [1.55, 3.89, 34.17], [-7.23, 9.55, 33.22], [2.79, 5.3, 30.99], [-8.47, 8.13, 30.91], [2.78, 5.31, 28.52], [-8.47, 8.14, 28.44], [1.55, 3.89, 26.2], [-7.23, 9.55, 25.26], [-8.47, 8.11, 23.64], [-5.72, 8.11, 22.74], [-7.23, 9.52, 20.54], [1.54, 3.71, 20.45], [-4.21, 6.71, 39.14], [-6.95, 6.72, 39.1], [-5.45, 5.3, 36.64], [-5.72, 8.13, 35.8], [-6.96, 6.72, 34.17], [-4.21, 6.72, 33.22], [-5.72, 8.13, 30.99], [-5.45, 5.3, 30.91], [-5.73, 8.14, 28.52], [-5.45, 5.3, 28.44], [-6.96, 6.72, 26.2], [-4.21, 6.72, 25.26], [-5.45, 5.32, 23.63], [-2.68, 5.33, 22.79], [-4.12, 6.75, 20.41], [-6.8, 6.78, 20.17]], "relaxed_positions_A": [[-4.94, 9.85, 6.94], [-8.24, 5.6, 7.1], [-6.59, 7.09, 7.54], [-6.59, 10.86, 9.43], [-4.94, 8.51, 9.41], [-6.59, 7.13, 11.28], [-8.24, 5.66, 11.63], [-4.94, 9.87, 12.0], [-4.95, 6.14, 13.84], [-6.61, 8.47, 13.88], [-4.94, 9.85, 15.76], [-8.23, 5.64, 16.05], [-6.58, 7.14, 16.42], [-6.44, 10.86, 18.28], [-4.72, 8.32, 18.29], [-6.59, 4.18, 6.94], [-4.94, 5.6, 7.1], [-3.3, 7.09, 7.54], [-8.23, 5.2, 9.43], [-1.64, 8.51, 9.41], [-3.3, 7.13, 11.28], [-4.94, 5.66, 11.63], [-6.59, 4.21, 12.0], [-1.65, 6.12, 13.84], [-3.3, 8.47, 13.84], [-6.6, 4.2, 15.72], [-4.96, 5.63, 16.02], [-3.29, 7.09, 16.3], [-8.21, 5.22, 18.29], [-1.7, 8.36, 18.27], [-3.29, 4.18, 6.94], [-1.65, 5.6, 7.1], [-0.0, 7.09, 7.54], [-4.94, 5.2, 9.43], [-3.29, 2.84, 9.41], [-0.0, 7.13, 11.28], [-1.65, 5.66, 11.63], [-3.29, 4.21, 12.0], [1.66, 6.12, 13.86], [-4.94, 2.8, 13.85], [-3.3, 4.18, 15.77], [-1.65, 5.64, 16.06], [-0.0, 7.12, 16.34], [-5.04, 5.24, 18.25], [-3.42, 2.74, 18.34], [3.3, 4.18, 6.94], [-6.59, 11.26, 7.1], [-9.89, 7.09, 7.54], [1.65, 5.2, 9.43], [-8.23, 8.51, 9.41], [-9.88, 7.13, 11.28], [0.0, 0.0, 11.63], [3.29, 4.21, 12.0], [-8.25, 6.14, 13.85], [1.64, 2.82, 13.88], [3.28, 4.19, 15.84], [-11.53, 5.64, 16.06], [-9.87, 7.12, 16.4], [1.68, 5.36, 18.35], [-8.27, 8.49, 18.4], [0.0, 4.18, 6.94], [1.65, 5.6, 7.1], [-1.65, 1.43, 7.54], [-1.65, 5.2, 9.43], [0.01, 2.84, 9.41], [-1.65, 1.46, 11.28], [1.65, 5.66, 11.63], [0.0, 4.21, 12.0], [-0.01, 0.46, 13.86], [-1.64, 2.81, 13.88], [-0.01, 4.2, 15.82], [1.65, 5.66, 16.08], [-1.61, 1.47, 16.42], [-1.8, 5.32, 18.37], [0.01, 2.9, 18.36], [-1.2, 3.89, 39.21], [-3.94, 3.9, 39.17], [-2.44, 2.48, 36.71], [-2.71, 5.31, 35.87], [-3.95, 3.9, 34.24], [-1.2, 3.9, 33.29], [-2.71, 5.31, 31.06], [-2.44, 2.48, 30.98], [-2.72, 5.32, 28.59], [-2.44, 2.48, 28.51], [-3.95, 3.9, 26.27], [-1.2, 3.9, 25.33], [-2.42, 2.47, 23.7], [0.31, 2.42, 22.74], [-1.14, 3.76, 20.55], [-3.91, 3.97, 20.51], [-9.71, 6.72, 39.21], [-0.92, 1.07, 39.17], [-6.01, 10.97, 36.71], [0.31, 2.48, 35.87], [-0.93, 1.06, 34.24], [-9.72, 6.73, 33.29], [0.31, 2.48, 31.06], [-6.01, 10.97, 30.98], [0.3, 2.49, 28.59], [-6.01, 10.98, 28.51], [-0.93, 1.06, 26.27], [-9.72, 6.73, 25.33], [-6.0, 10.96, 23.7], [-8.2, 5.31, 22.69], [-9.8, 6.68, 20.19], [-1.13, 1.07, 20.14], [-6.69, 3.89, 39.21], [-4.49, 9.56, 39.17], [-2.99, 8.14, 36.71], [-8.2, 5.31, 35.87], [-4.5, 9.56, 34.24], [-6.7, 3.9, 33.29], [-8.2, 5.31, 31.06], [-2.99, 8.14, 30.98], [-8.21, 5.32, 28.59], [-2.99, 8.14, 28.51], [-4.5, 9.56, 26.27], [-6.7, 3.9, 25.33], [-3.0, 8.17, 23.71], [-0.23, 8.17, 22.83], [-6.58, 3.97, 20.48], [-4.59, 9.58, 20.45], [1.28, 6.72, 39.21], [-1.47, 6.73, 39.17], [0.03, 5.31, 36.71], [-0.24, 8.14, 35.87], [-1.48, 6.73, 34.24], [1.27, 6.73, 33.29], [-0.24, 8.14, 31.06], [0.03, 5.31, 30.98], [-0.25, 8.15, 28.59], [0.03, 5.31, 28.51], [-1.48, 6.73, 26.27], [1.27, 6.73, 25.33], [0.05, 5.29, 23.7], [2.75, 5.3, 22.72], [1.14, 6.87, 20.57], [-1.52, 6.98, 20.52], [-7.24, 9.55, 39.21], [1.55, 3.9, 39.17], [-8.48, 8.14, 36.71], [2.78, 5.31, 35.87], [1.54, 3.9, 34.24], [-7.24, 9.56, 33.29], [2.78, 5.31, 31.06], [-8.48, 8.14, 30.98], [2.77, 5.32, 28.59], [-8.48, 8.14, 28.51], [1.54, 3.9, 26.27], [-7.24, 9.56, 25.33], [-8.48, 8.12, 23.7], [-5.74, 8.11, 22.76], [-7.23, 9.51, 20.54], [1.58, 3.68, 20.47], [-4.22, 6.72, 39.21], [-6.96, 6.73, 39.17], [-5.46, 5.31, 36.71], [-5.73, 8.14, 35.87], [-6.97, 6.73, 34.24], [-4.22, 6.73, 33.29], [-5.73, 8.14, 31.06], [-5.46, 5.31, 30.98], [-5.74, 8.15, 28.59], [-5.46, 5.31, 28.51], [-6.97, 6.73, 26.27], [-4.22, 6.73, 25.33], [-5.47, 5.33, 23.71], [-2.68, 5.34, 22.8], [-4.14, 6.7, 20.46], [-6.84, 6.81, 20.14]], "largest_force_eV_per_A": 0.056}, "notes_on_the_results": {"warnings": ["Alone, the slab of YGe₃ has rearranged, moving an atom of Ge by 1.8 Å. Its bare levels are that slab's, and the work is measured against it."]}, "run_times": ["structure search with the learned potential PET-MAD and D3 (171 atoms): 462 s on 16 vCPUs (AMD EPYC).", "r²SCAN+rVV10 relaxation of a slab in our DFT code, 7 runs (75 to 171 atoms): 131 to 1,795 s each on 16 vCPUs (AMD EPYC, Intel Xeon).", "r²SCAN+rVV10 single point of a slab in our DFT code, 3 runs (96 to 171 atoms): 91 to 620 s each on 60 vCPUs (AMD EPYC, Intel Xeon).", "r²SCAN+rVV10 single point of a slab in our DFT code, 2 runs (75 atoms): 208 to 262 s each on 16 vCPUs (AMD EPYC).", "r²SCAN+rVV10 single point of a slab in our DFT code, 2 runs (96 to 171 atoms): 477 to 2,023 s each on 60 vCPUs (AMD EPYC, Intel Xeon)."]}